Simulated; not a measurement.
{"formula": "Co9Se8", "space_group": "Fm-3m", "property": "band gap", "method": {"name": "HSE06, without phonons or spin–orbit coupling", "program": "dft", "known_error": "In our tests on 44 magnetic insulators of 3d metals, HSE06 missed the measured gap, mostly an edge of absorption, by 0.7 eV on average, and was usually too wide."}, "notes": ["The least direct gap is taken within one spin.", "HSE06 can open a false gap in a magnetic chalcogenide, pnictide or intermetallic compound of V, Cr, Fe, Co or Ni that is really a metal, or make a real gap far too wide: in one of our tests three times the measured one.", "The remaining notes are on the crystal's structure and ground state.", "r²SCAN can give a metal moments that are too large, or that the real one lacks, and can choose the wrong order.", "r²SCAN puts the magnetic metals Cr, Fe and Co too low in energy beside many of their compounds, so this crystal's energy above the hull may be too high."], "caution": "Some of these results are doubtful; see the notes after them.", "values": {"band_gap_eV": 0.25, "gap_type": "between opposite spins", "valence_top_at": "Γ", "conduction_bottom_at": "L", "least_direct_gap_eV": 0.3, "least_direct_gap_at": "Γ"}, "structure": {"cell": {"a": 10.42}, "sites": [["Co", "4a", 0, 0, 0], ["Co", "32f", 0.378, 0.378, 0.378], ["Se", "8c", 0.25, 0.25, 0.25], ["Se", "24e", 0.2358, 0, 0]], "relaxed_in": "r²SCAN", "starting_structure": "a calculated one from the Materials Project"}, "ground_state": {"method": "r²SCAN", "program": "dft", "energy_above_hull_meV_per_atom": 88, "band_gap_eV": 0.0, "magnetic_order": "ferrimagnetic", "kind_of_order_is_decided_in_this_method": false}, "notes_on_the_results": {"notes": ["The valence top is in the minority spin, and the conduction bottom in the other.", "The moments change markedly in HSE06: one on Co is 2.18 μB, against 1.28 μB in r²SCAN.", "The remaining notes are on the crystal's structure and ground state.", "The magnetic order is undecided, since the lowest states are too close to rank with confidence.", "In its magnetic order, a distortion strains the crystal by up to 0.5% and shifts atoms by up to 0.02 Å, which is averaged out in the structure that is given."]}, "run_times": {"this_property": ["HSE06 single point with band energies, 2 runs (17 atoms, 4×4×4 k-mesh, spin-polarised): 3.9 min (bands at 4 k-points) and 4.4 min (bands at 10 k-points) on 16 vCPUs (AMD EPYC).", "PBEsol+U single point, 2 runs (17 atoms, 2×2×2 k-mesh, spin-polarised): 12 to 15 s each on 4 vCPUs (AMD EPYC).", "PBEsol+U search for the lowest filling of the orbitals (17 atoms, 2×2×2 k-mesh, spin-polarised, light settings): 8.3 min on 4 vCPUs (AMD EPYC).", "HSE06 single point with band energies (17 atoms, 4×4×4 k-mesh, bands at 10 k-points, spin-polarised): 21 min on 32 vCPUs (AMD EPYC).", "Together these used 14 vCPU-hours."]}}